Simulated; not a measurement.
{"formula": "Sc3Pt2Ag3", "space_group": "P-62m", "property": "relaxed structure and formation energy", "method": {"name": "r²SCAN", "program": "our DFT code", "known_error": "On alloys and other crystals with few anions or none in our tests, it missed measured formation enthalpies by 0.05 eV per atom and volumes by 1.5% on average. Its competing phases and elements may have used any of our builds. Put on one zero, their energies agreed within 0.13 meV per atom in nine of ten, but about one magnetic run in fifty ended in another state."}, "notes": ["A learned potential took the relaxation's first steps, and DFT finished it. No distortion of lower symmetry was looked for, except any that an order of spins or orbitals brings, so the crystal may be unstable against one.", "The values with spin–orbit coupling rest on a further run, with no atom moved. All the others leave it out. In our tests on six compounds, our DFT code and VASP differed by 0.01 eV per atom on average in the coupling's effect on the formation energy.", "The hull is built from a list of measured and predicted phases of these elements, in the same method. Most of those were relaxed by a learned potential and then loosely by DFT, which in a few left the potential's cell as it was.", "In our tests the cohesive energies of 22 transition metals missed by 0.4 eV per atom on average, and a compound carries its elements' errors in proportion.", "The states at the Fermi level are averaged over about 0.1 eV.", "The formation energy is relative to hcp Sc (ferromagnetic in r²SCAN, unlike the real metal; the moments lower that metal by about 40 meV per Sc atom), fcc Pt and fcc Ag.", "Our list of phases has no other structure of this formula, so none was compared."], "values": {"formation_energy_eV_per_atom": -0.747, "energy_above_hull_meV_per_atom": 26, "cohesive_energy_eV_per_atom": 4.75, "band_gap_eV": 0.0, "states_at_fermi_level_per_eV_per_atom": 0.77, "unenhanced_sommerfeld_coefficient_mJ_per_K2_per_mol_of_atoms": 1.81, "density_g_per_cm3": 9.34, "volume_Å3_per_atom": 18.87, "magnetic_order": "none", "formation_energy_with_spin_orbit_eV_per_atom": -0.736, "band_gap_with_spin_orbit_eV": 0.0, "states_at_fermi_level_with_spin_orbit_per_eV_per_atom": 0.72, "dimensions_of_bonding": 3, "is_polar": false, "nearest_neighbours_Å": {"Sc–Pt": 2.73, "Ag–Ag": 2.83}, "neighbours": {"Sc": "4 Pt at 2.73 Å, 6 Ag (2 at 3.08 and 4 at 3.11 Å) and 2 Sc at 3.29 Å", "Pt": "6 Sc at 2.73 Å and 3 Ag at 2.91 Å", "Ag": "4 Ag (2 at 2.83 and 2 at 3.29 Å), 2 Pt at 2.91 Å and 6 Sc (2 at 3.08 and 4 at 3.11 Å)"}, "shortest_distances_of_other_pairs_Å": {"Pt–Pt": 3.29}, "lowest_mixture_of_other_formulas": [{"formula": "ScPt", "space_group": "Cmcm", "share_of_atoms": 0.5, "formation_energy_eV_per_atom": -1.32, "structure_is_from": "OQMD"}, {"formula": "ScAg4", "space_group": "I4/m", "share_of_atoms": 0.312, "formation_energy_eV_per_atom": -0.187, "structure_is_from": "the Materials Project"}, {"formula": "ScAg2", "space_group": "I4/mmm", "share_of_atoms": 0.188, "formation_energy_eV_per_atom": -0.292, "structure_is_from": "the Materials Project"}], "energy_above_that_mixture_meV_per_atom": 26}, "structure": {"cell": {"a": 7.281, "c": 3.288}, "sites": [["Sc", "3f", 0.4184, 0, 0], ["Pt", "2d", "1/3", "2/3", 0.5], ["Ag", "3g", 0.7758, 0, 0.5]], "relaxed_in": "r²SCAN", "before_relaxation": {"source": "a calculated one from the Alexandria database", "space_group": "P-62m", "cell": {"a": 7.382, "c": 3.253}, "sites": [["Sc", "3f", 0.4181, 0, 0], ["Pt", "2d", "1/3", "2/3", 0.5], ["Ag", "3g", 0.7744, 0, 0.5]]}}, "notes_on_the_results": {"notes": ["The ScPt in the mixture lies 15 meV per atom below a measured form, which is in space group Pm-3m (COD 1523662).", "No lower state came from starting with parallel or opposed spins."]}, "run_times": {"relaxation_and_ground_state": ["The learned potential PET-MAD, first guess at the structure, which DFT may not use (8 atoms): 16 s on 4 vCPUs (AMD EPYC).", "Our DFT code, r²SCAN single point, 12 runs: from 9 s (8 atoms, 275 k-points, light settings) to 38 s (16 atoms, 150 k-points, spin-polarised, light settings) on 4 vCPUs (AMD EPYC), summing to 3.3 min.", "Our DFT code, r²SCAN single point, 7 runs (spin-polarised, light settings): from 12 s (8 atoms, 275 k-points) to 27 s (16 atoms, 198 k-points) on 16 vCPUs (AMD EPYC), summing to 2.4 min.", "Our DFT code, r²SCAN relaxation (8 atoms, 275 k-points, 5 steps): 17 s on 4 vCPUs (AMD EPYC).", "Our DFT code, r²SCAN relaxation (8 atoms, 735 k-points, 5 steps): 7 s on 16 vCPUs (AMD EPYC).", "Our DFT code, r²SCAN single point with band energies (8 atoms, 432 k-points, bands at 144 k-points): 30 s on 4 vCPUs (AMD EPYC).", "Our DFT code, r²SCAN single point with density of states (8 atoms, 144 k-points, 1,152-point k-mesh for the density of states): 15 s on 4 vCPUs (AMD EPYC).", "Our DFT code, r²SCAN+SOC single point with density of states (8 atoms, 144 k-points, 1,152-point k-mesh for the density of states): 23 s on 16 vCPUs (AMD EPYC).", "Together these used 65 vCPU-minutes."]}}